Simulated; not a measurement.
{"formula": "Bi2ScO4Cl", "space_group": "P4/mmm", "property": "effective masses", "method": {"name": "r²SCAN without spin–orbit coupling or phonons, as the bare bands' conductivity masses, averaged over each edge's carriers at 300 K", "program": "The DFT code and BoltzTraP2 26.3.1", "known_error": "Without spin–orbit coupling, masses in compounds of Tl, Pb, Bi, Po or At can be far off, and in our tests on two lead chalcogenides were about four times the measured ones or more."}, "notes": ["A carrier's mass is the harmonic mean over directions.", "The distance to the next band is the least at one k-point, among the states within 0.1 eV of the edge.", "Spin–orbit coupling on its heavy atoms can change the masses markedly.", "The remaining notes are on the crystal's structure and ground state.", "With spin–orbit coupling a gap in r²SCAN is usually too narrow, so it needn't be nearer the real one than the gap without."], "structure": {"cell": {"a": 3.765, "c": 8.899}, "sites": [["Bi", "2g", 0, 0, 0.2722], ["Sc", "1c", 0.5, 0.5, 0], ["O", "4i", 0, 0.5, 0.1434], ["Cl", "1d", 0.5, 0.5, 0.5]], "relaxed_in": "r²SCAN", "starting_structure": "a calculated one, made by putting other elements into a structure from the Materials Project or the Crystallography Open Database and relaxing it with the learned potential PET-OMat"}, "values": {"electron_mass_mₑ": 0.29, "electron_masses_by_direction_mₑ": {"in the ab plane": 0.26, "along c": 0.39}, "electron_density_of_states_mass_mₑ": 0.29, "effective_density_of_conduction_states_at_300_K_per_cm3": 3.9e+18, "conduction_bottom_at": "Γ", "distance_to_the_next_conduction_band_eV": 2.04, "hole_mass_mₑ": 0.96, "hole_masses_by_direction_mₑ": {"in the ab plane": 0.94, "along c": 0.99}, "hole_density_of_states_mass_mₑ": 1.8, "effective_density_of_valence_states_at_300_K_per_cm3": 6.1e+19, "valence_top_at": "R", "distance_to_the_next_valence_band_eV": 0.98}, "ground_state": {"method": "r²SCAN", "program": "dft", "energy_above_hull_meV_per_atom": 19, "magnetic_order": "none"}, "notes_on_the_results": {"notes": ["The remaining notes are on the crystal's structure and ground state.", "Without spin–orbit coupling, a wide gap in r²SCAN of an oxide of Bi is typically within about 10% of the measured edge of absorption."]}, "run_times": {"this_property": ["r²SCAN single point with band energies, 3 runs (8 atoms, 72 k-points): from 7 s (bands at 50 k-points) to 20 s (bands at 212 k-points) on 4 vCPUs (Intel Xeon), summing to 38 s.", "r²SCAN single point with band energies, 3 runs (8 atoms, 72 k-points): from 5 s to 6 s (both of those: bands at 320 k-points) on 16 vCPUs, summing to 17 s.", "BoltzTraP2, band interpolation and Boltzmann transport (8 atoms, 2 bands, 538 irreducible k-points): 20 s on 4 vCPUs (AMD EPYC).", "Together these used 8.4 vCPU-minutes."]}}